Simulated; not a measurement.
{"formula": "GaOF", "space_group": "P2_1/c", "property": "band gap", "method": {"name": "HSE06, without phonons or spin–orbit coupling, but for the values that name the coupling", "program": "dft", "known_error": "In our tests on crystals other than halides to which it gave 4 to 6 eV, HSE06 missed 14 measured band gaps by 0.4 eV on average, nearly always too narrow, and 28 edges of absorption by as much, either way."}, "notes": ["Coordinates of k are in the reciprocal axes of the conventional cell."], "caution": "The crystal's structure or ground state is in some doubt; see the notes after the results.", "values": {"band_gap_eV": 4.95, "gap_type": "indirect", "valence_top_at": "zone-boundary point k = (0.5, 0, 0)", "conduction_bottom_at": "Γ", "least_direct_gap_eV": 5.05, "least_direct_gap_at": "Γ", "band_gap_with_spin_orbit_eV": 4.95}, "structure": {"cell": {"a": 4.939, "b": 4.736, "c": 6.159, "beta": 101.65}, "sites": [["Ga", "4e", 0.2074, 0.0952, 0.1847], ["O", "4e", 0.0862, 0.182, 0.8866], ["F", "4e", 0.4516, 0.8151, 0.3196]], "relaxed_in": "r²SCAN", "starting_structure": "a calculated one from the Open Quantum Materials Database"}, "ground_state": {"method": "r²SCAN", "program": "dft", "energy_above_hull_meV_per_atom": 40, "band_gap_eV": 3.73, "magnetic_order": "none"}, "notes_on_the_results": {"notes": ["Spin–orbit coupling doesn't change the gap in r²SCAN on this structure, and so is taken not to change HSE06's.", "The remaining notes are on the crystal's structure and ground state.", "The crystal's relaxation moved far from the starting structure.", "Another structure of this formula, one from OQMD in space group P4_12_12, lies 26 meV per atom below the crystal."]}, "run_times": {"this_property": ["HSE06 single point with band energies (12 atoms, 40 k-points, bands at 5 k-points): 14 s on 16 vCPUs (Intel Xeon).", "r²SCAN+SOC single point with band energies (12 atoms, 60 k-points, with a search for the band edges over many further k-points): 9 s on 16 vCPUs (Intel Xeon).", "Together these used 6.1 vCPU-minutes.", "Of these, the runs added for a study of the band edges with spin–orbit coupling (methods run: r²SCAN+SOC) used 2.4 vCPU-minutes.", "A calculation may also rest on runs that weren't added for it."]}}